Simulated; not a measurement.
{"formula": "Cs2I3O8(IO3)", "space_group": "P6_3", "property": "large polarons", "method": {"name": "r²SCAN, by Fröhlich's model and Feynman's solution of it, from the band masses, the Born charges and the vibrations at Γ", "program": "dft", "known_error": "In our tests on six simple semiconductors and halides, the electrons' coupling lay within 20% of the value that follows from measurements in five (listed by Devreese, arXiv:cond-mat/0004497) and was half of it in CuCl (whose measured phonon we took from memory), and holes, edges of d or f bands and compounds of Pb, Bi or Po weren't tested."}, "notes": ["The values leave out spin–orbit coupling.", "The remaining notes are on the crystal's structure and ground state.", "The gap in r²SCAN is typically 20 to 30% too narrow, by our tests."], "caution": "Some of these results are doubtful; see the notes after them.", "values": {"electron_frohlich_coupling": null, "electron_polaron_binding_meV": null, "electron_polaron_mass_m_e": null, "hole_frohlich_coupling": null, "hole_polaron_binding_meV": null, "hole_polaron_mass_m_e": null, "mean_longitudinal_polar_phonon_meV": null}, "structure": {"cell": {"a": 7.311, "c": 13.874}, "sites": [["Cs", "2b", "1/3", "2/3", 0], ["Cs", "2b", "1/3", "2/3", 0.3722], ["I", "2a", 0, 0, 0.4262], ["I", "6c", 0.1407, 0.807, 0.6761], ["O", "2a", 0, 0, 0.1682], ["O", "2b", "1/3", "2/3", 0.6957], ["O", "6c", 0.0535, 0.6672, 0.1837], ["O", "6c", 0.0931, 0.8404, 0.8662], ["O", "6c", 0.1147, 0.7616, 0.5486]], "relaxed_in": "r²SCAN", "starting_structure": "a calculated one from the Materials Project"}, "ground_state": {"method": "r²SCAN", "program": "dft", "energy_above_hull_meV_per_atom": 0, "magnetic_order": "none"}, "notes_on_the_results": {"notes": ["A vibration at Γ is imaginary, at 59i cm⁻¹, so the crystal would distort. That vibration's kinetic energy is 82% I and 17% O. The model can't be solved with that vibration. ε∞, which doesn't depend on the vibrations, is 3.59."]}, "run_times": {"this_property": ["r²SCAN DFPT Γ-point phonons, permittivity and Born charges with their ground state (34 atoms, 32 k-points, further k-points of its own for the field's response): 6.0 min on 16 vCPUs (Intel Xeon).", "r²SCAN single point with band energies, 2 runs (34 atoms, 32 k-points): 32 s (bands at 71 k-points) and 85 s (bands at 91 k-points) on 16 vCPUs.", "r²SCAN single point with band energies (34 atoms, 32 k-points, bands at 1 k-point): 13 s on 4 vCPUs (AMD EPYC).", "Together these used 2.1 vCPU-hours."]}}